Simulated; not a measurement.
{"formula": "Hg2CdTe2S", "space_group": "Cmc2_1", "property": "electronic permittivity and Born charges", "method": {"name": "HSE06 perturbation theory, with the ions held, on the structure from r²SCAN+rVV10", "program": "dft", "known_error": "In our tests of HSE06 on 19 crystals without moments, the electronic permittivity was typically 2% from the measured one, and at worst 35% too low."}, "notes": ["The structure's stability wasn't tested in HSE06.", "The remaining notes are on the crystal's structure and ground state.", "The ground state's two gaps alone don't show whether spin–orbit coupling has inverted the bands.", "With spin–orbit coupling a gap in r²SCAN+rVV10 is usually too narrow, unless the bands are inverted, so it needn't be nearer the real one than the gap without."], "caution": "Some of these results are doubtful; see the notes after them.", "structure": {"cell": {"a": 13.361, "b": 7.68, "c": 7.307}, "sites": [["Hg", "8b", 0.1575, 0.1805, 0], ["Cd", "4a", 0, 0.3595, 0.4562], ["Te", "8b", 0.1608, 0.1709, 0.6125], ["S", "4a", 0, 0.3436, 0.1097]], "relaxed_in": "r²SCAN+rVV10", "starting_structure": "a calculated one from the Alexandria database"}, "values": {"electronic_permittivity": null, "refractive_index": null, "principal_refractive_indices": null, "birefringence": null, "reflectance_below_the_gap": null, "electronic_polarisability_Å3_per_formula_unit": null, "electronic_permittivity_tensor": null, "born_charges_e": null}, "ground_state": {"method": "r²SCAN+rVV10", "program": "dft", "energy_above_hull_meV_per_atom": 56, "magnetic_order": "none"}, "notes_on_the_results": {"notes": ["The numbers that follow are only as calculated, and are too unsure to count as results. The response to a field didn't converge with the k-points of our usual mesh, and no finer one was run.", "Electronic permittivity ε∞, with the ions held: 8.28 along a, 8.25 along b and 8.50 along c, with a mean of 8.34. Well below the gap and above the vibrations, the mean gives a refractive index of 2.889, and the birefringence is 0.043.", "Born charges in e, as means over directions: Hg +2.76, Cd +2.38, Te −2.38, S −3.14.", "Where the gap without exact exchange is narrow or closed, as it is here, HSE06's electronic permittivity can be far off.", "Spin–orbit coupling more than halves the gap in r²SCAN+rVV10, so these values, which leave it out, may be far off.", "The remaining notes are on the crystal's structure and ground state.", "In r²SCAN+rVV10, a gap as narrow as this crystal's is often half the real one, or less."]}, "run_times": {"this_property": ["HSE06 single point (12 atoms, 3×3×3 k-mesh): 37 s on 16 vCPUs (AMD EPYC).", "HSE06 DFPT permittivity and Born charges with their ground state (12 atoms, 3×3×3 k-mesh): 19 min on 32 vCPUs (AMD EPYC).", "Together these used 10 vCPU-hours."]}}